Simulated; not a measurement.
{"formula": "Mg7Zn5", "space_group": "C2/m", "property": "Bader charges", "method": {"name": "r²SCAN, with Bader's analysis of the density", "program": "our DFT code", "known_error": "In our tests on over 100 crystals, our DFT code's and VASP's mean charges of an element differed by 0.01 e in the median, and by about 0.3 e at most, in perchlorates, where our DFT code's match a calculation with all the electrons."}, "notes": ["Sites are numbered by element in the order of the structure's list, and are given only where an element's atoms differ by 0.05 e or more.", "A Bader charge is not an oxidation state: in a salt it's usually smaller, and in an alloy it also counts how the atoms share the space.", "Our own script averages the atoms' charges, and gives any maximum of the density on a bond between two like atoms of a non-metal or metalloid to those atoms.", "Electrons between the atoms, as in an electride, count as an atom's unless the density has a maximum there."], "structure": {"cell": {"a": 10.151, "b": 4.583, "c": 9.516, "beta": 94.11}, "sites": [["Mg", "2a", 0, 0, 0], ["Mg", "4i", 0.1784, 0, 0.7541], ["Mg", "4i", 0.3473, 0, 0.4963], ["Mg", "4i", 0.4796, 0, 0.7907], ["Zn", "2c", 0, 0, 0.5], ["Zn", "4i", 0.146, 0, 0.2876], ["Zn", "4i", 0.2846, 0, 0.0541]], "relaxed_in": "r²SCAN", "starting_structure": "a calculated one from the Alexandria database"}, "values": {"mean_charges_e": {"Mg": 1.41, "Zn": -1.98}, "charges_of_unlike_sites_e": {"Mg1": 1.44, "Mg2": 1.46, "Mg3": 1.42, "Mg4": 1.35, "Zn1": -1.99, "Zn2": -2.5, "Zn3": -1.45}, "mean_basin_volumes_Å3": {"Mg": 7.8, "Zn": 33.2}}, "ground_state": {"method": "r²SCAN", "program": "our DFT code", "energy_above_hull_meV_per_atom": 62, "magnetic_order": "none"}, "run_times": {"this_property": ["Our DFT code, r²SCAN single point with Bader charges (12 atoms, 432 k-points): 15 s on 16 vCPUs (AMD EPYC)."]}}